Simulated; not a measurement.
{"formula": "BaMgAg", "space_group": "Pnma", "property": "plasma frequency and Fermi velocity", "method": {"name": "r²SCAN", "program": "The DFT code and BoltzTraP2 26.3.1", "known_error": "In our tests on 28 metals, its plasma frequencies missed the measured ones by 13% in the median and were mostly too high, most of all in the magnets Fe and FeSn, at 1.7 and 2.6 times the measured."}, "notes": ["BoltzTraP2 interpolated the bands from 1736 irreducible k-points. The sums over the Fermi surface are at 300 K, without spin–orbit coupling. The plasma frequency is Drude's, unscreened. All electrons are taken to have one mean free path λ, which isn't calculated. Correlations that make electrons heavier are left out."], "structure": {"cell": {"a": 8.18, "b": 4.799, "c": 9.451}, "sites": [["Ba", "4c", 0.0383, 0.25, 0.1799], ["Mg", "4c", 0.1303, 0.25, 0.5549], ["Ag", "4c", 0.2817, 0.25, 0.885]], "relaxed_in": "r²SCAN", "starting_structure": "a calculated one from the Open Quantum Materials Database"}, "values": {"plasma_frequency_eV": 3.12, "rms_fermi_velocity_1e5_m_per_s": 3.84, "resistivity_times_mean_free_path_1e-16_ohm_m2": 21.9, "lowest_plasma_frequency_eV": 2.4, "highest_plasma_frequency_eV": 3.86, "resistivity_times_mean_free_path_along_best_axis_1e-16_ohm_m2": 14.7, "resistivity_times_mean_free_path_along_worst_axis_1e-16_ohm_m2": 34.1}, "ground_state": {"method": "r²SCAN", "program": "dft", "energy_above_hull_meV_per_atom": 17, "magnetic_order": "none"}, "notes_on_the_results": {"notes": ["The plasma frequency is 3.86 eV along b, 2.93 along a and 2.40 along c, with a root mean square of 3.12. On their own k-mesh, these sums have 0.78 states per eV and atom at the Fermi level.", "The resistivity times λ is 14.7 × 10⁻¹⁶ Ω m² along b, 25.2 along a and 34.1 along c, with a harmonic mean of 21.9."]}, "run_times": {"this_property": ["r²SCAN single point with band energies, 10 runs (12 atoms, 144 k-points): from 13 s (bands at 46 k-points) to 47 s (bands at 868 k-points) on 16 vCPUs (AMD EPYC), summing to 4.1 min.", "BoltzTraP2, band interpolation and Boltzmann transport, 5 runs (12 atoms, 8 bands): from 3 s (46 irreducible k-points) to 18 s (1,736 irreducible k-points) on 4 vCPUs (Intel Xeon), summing to 33 s.", "Together these used 68 vCPU-minutes."]}}